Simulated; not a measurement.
{"formula": "Na3MnV2Se6", "space_group": "C2/m", "property": "band gap", "method": {"name": "HSE06, without phonons or spin–orbit coupling", "program": "dft", "known_error": "In our tests on 44 magnetic insulators of 3d metals, HSE06 missed the measured gap, mostly an edge of absorption, by 0.7 eV on average, and was usually too wide."}, "notes": ["The least direct gap is taken within one spin.", "HSE06's band edges were sought on its k-mesh, at points where the ground state's bands lie at or near their edges, and where its own levels pointed to a narrower gap. So a place that symmetry doesn't fix is usually taken from those bands, and is only rough.", "HSE06 can open a false gap in a magnetic chalcogenide, pnictide or intermetallic compound of V, Cr, Fe, Co or Ni that is really a metal, or make a real gap far too wide: in one of our tests three times the measured one.", "Coordinates of k are in the reciprocal axes of the conventional cell.", "The remaining notes are on the crystal's structure and ground state.", "Without a U, r²SCAN can turn an insulating sulfide or selenide with moments into a metal, as r²SCAN did GaV₄S₈ in our tests, though most such metals had no gap in HSE06 either.", "r²SCAN can give a metal moments that are too large, or that the real one lacks, and can choose the wrong order."], "values": {"band_gap_eV": 0.5, "gap_type": "indirect", "valence_top_at": "near k = (0.29, 0.67, −0.05)", "conduction_bottom_at": "near k = (0.27, 0.69, 0.2)", "least_direct_gap_eV": 0.59, "least_direct_gap_at": "near k = (0.35, 0.73, 0.09)"}, "structure": {"cell": {"a": 6.672, "b": 11.12, "c": 7.137, "beta": 108.03}, "sites": [["Na", "2a", 0, 0, 0], ["Na", "4g", 0, 0.3281, 0], ["Mn", "2d", 0, 0.5, 0.5], ["V", "4h", 0, 0.1533, 0.5], ["Se", "4i", 0.2385, 0, 0.7197], ["Se", "8j", 0.2281, 0.334, 0.6996]], "relaxed_in": "r²SCAN", "starting_structure": "a calculated one from the Alexandria database"}, "ground_state": {"method": "r²SCAN", "program": "dft", "energy_above_hull_meV_per_atom": 1, "band_gap_eV": 0.0, "magnetic_order": "ferromagnetic"}, "notes_on_the_results": {"notes": ["At their nearest, the two edges' k-points lie 0.22 Å⁻¹ apart.", "Both edges belong to the majority spin."]}, "run_times": {"this_property": ["HSE06 single point with band energies, 4 runs (12 atoms, 63 k-points, spin-polarised): from 81 s (bands at 15 k-points) to 4.0 min (bands at 13 k-points) on 16 vCPUs (Intel Xeon), summing to 9.7 min.", "PBEsol+U single point, 2 runs (12 atoms, 18 k-points, spin-polarised): 12 to 30 s each on 4 vCPUs (Intel Xeon).", "PBEsol+U search for the lowest filling of the orbitals (12 atoms, 18 k-points, spin-polarised, light settings): 13 min on 4 vCPUs (Intel Xeon).", "Together these used 3.5 vCPU-hours."]}}